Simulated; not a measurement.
{"formula": "CaB2C6", "space_group": "Fmm2", "property": "infrared spectrum", "method": {"name": "r²SCAN, from the harmonic vibrations at Γ and the Born charges", "program": "dft", "known_error": "In our tests of r²SCAN on 200 measured infrared and Raman lines of 41 crystals, half of the frequencies were within 1.6% and nine in ten within 7%, soft ones worst, but no intensity was compared with a measurement."}, "notes": ["By symmetry, the optical modes are 4A2, seen in Raman spectra alone; and 6A1 + 6B1 + 8B2, seen in both Raman and infrared spectra.", "Only a few kinds of bond are examined in naming a mode's motion, so it may also stretch others.", "The lines are at their harmonic, transverse frequencies. Stability away from Γ wasn't calculated. Intensities are areas, averaged over directions and for a mole of the formula as it's written. A relative one has the largest as 100, and is null where symmetry forbids the line. Brackets give the direction of the field that is absorbed. Only the main shares of the kinetic energy are given."], "caution": "Some of these results are doubtful; see the notes after them.", "values": {"infrared_active_lines": 20, "strongest_line_cm-1": 1400, "its_intensity_km_per_mol": 3401, "total_intensity_km_per_mol": 9245, "highest_polar_longitudinal_frequency_cm-1": 1461, "lines": [{"frequency_cm-1": 108, "symmetry": "B1 (∥ a)", "relative_intensity": 3, "raman_active": true, "kinetic_energy": "Ca 66%, C 28%"}, {"frequency_cm-1": 129, "symmetry": "A1 (∥ c)", "relative_intensity": 3, "raman_active": true, "kinetic_energy": "Ca 69%, C 24%"}, {"frequency_cm-1": 317, "symmetry": "B2 (∥ b)", "relative_intensity": 12, "raman_active": true, "kinetic_energy": "Ca 69%, C 23%"}, {"frequency_cm-1": 391, "symmetry": "B1 (∥ a)", "relative_intensity": 0, "raman_active": true, "kinetic_energy": "C 96%"}, {"frequency_cm-1": 452, "symmetry": "B2 (∥ b)", "relative_intensity": 0, "raman_active": true, "kinetic_energy": "C 90%"}, {"frequency_cm-1": 477, "symmetry": "A1 (∥ c)", "relative_intensity": 0, "raman_active": true, "kinetic_energy": "C 63%, B 35%"}, {"frequency_cm-1": 531, "symmetry": "A2", "relative_intensity": null, "raman_active": true, "kinetic_energy": "C 86%"}, {"frequency_cm-1": 562, "symmetry": "B1 (∥ a)", "relative_intensity": 0, "raman_active": true, "kinetic_energy": "C 73%, B 27%"}, {"frequency_cm-1": 596, "symmetry": "A1 (∥ c)", "relative_intensity": 0, "raman_active": true, "kinetic_energy": "B 63%, C 37%"}, {"frequency_cm-1": 597, "symmetry": "B2 (∥ b)", "relative_intensity": 0, "raman_active": true, "kinetic_energy": "C 57%, B 43%"}, {"frequency_cm-1": 655, "symmetry": "B2 (∥ b)", "relative_intensity": 0, "raman_active": true, "kinetic_energy": "C 55%, B 45%"}, {"frequency_cm-1": 697, "symmetry": "B1 (∥ a)", "relative_intensity": 0, "raman_active": true, "kinetic_energy": "C 100%"}, {"frequency_cm-1": 853, "symmetry": "B2 (∥ b)", "relative_intensity": 0, "raman_active": true, "kinetic_energy": "C 80%, B 19%"}, {"frequency_cm-1": 1130, "symmetry": "A2", "relative_intensity": null, "raman_active": true, "kinetic_energy": "C 99%", "motion": "stretches C–C"}, {"frequency_cm-1": 1143, "symmetry": "B2 (∥ b)", "relative_intensity": 0, "raman_active": true, "kinetic_energy": "C 98%", "motion": "stretches C–C"}, {"frequency_cm-1": 1164, "symmetry": "B1 (∥ a)", "relative_intensity": 63, "raman_active": true, "kinetic_energy": "C 95%", "motion": "stretches C–C"}, {"frequency_cm-1": 1178, "symmetry": "A1 (∥ c)", "relative_intensity": 0, "raman_active": true, "kinetic_energy": "C 85%, B 15%"}, {"frequency_cm-1": 1187, "symmetry": "A2", "relative_intensity": null, "raman_active": true, "kinetic_energy": "B 51%, C 49%"}, {"frequency_cm-1": 1199, "symmetry": "A1 (∥ c)", "relative_intensity": 7, "raman_active": true, "kinetic_energy": "C 55%, B 45%"}, {"frequency_cm-1": 1217, "symmetry": "B2 (∥ b)", "relative_intensity": 0, "raman_active": true, "kinetic_energy": "C 74%, B 26%", "motion": "stretches B–C"}, {"frequency_cm-1": 1258, "symmetry": "A2", "relative_intensity": null, "raman_active": true, "kinetic_energy": "C 67%, B 33%", "motion": "stretches B–C and C–C"}, {"frequency_cm-1": 1267, "symmetry": "B2 (∥ b)", "relative_intensity": 0, "raman_active": true, "kinetic_energy": "C 69%, B 31%", "motion": "stretches B–C"}, {"frequency_cm-1": 1400, "symmetry": "A1 (∥ c)", "relative_intensity": 100, "raman_active": true, "kinetic_energy": "C 82%, B 18%", "motion": "stretches C–C and B–C"}, {"frequency_cm-1": 1424, "symmetry": "B1 (∥ a)", "relative_intensity": 81, "raman_active": true, "kinetic_energy": "C 55%, B 45%", "motion": "stretches B–C"}]}, "structure": {"cell": {"a": 5.145, "b": 8.849, "c": 9.01}, "sites": [["Ca", "4a", 0, 0, 0], ["B", "8c", 0, 0.2422, 0.336], ["C", "8b", 0.25, 0.25, 0.0841], ["C", "8b", 0.25, 0.25, 0.4234], ["C", "8c", 0, 0.2483, 0.1648]], "relaxed_in": "r²SCAN", "starting_structure": "a calculated one from the Materials Project"}, "ground_state": {"method": "r²SCAN", "program": "dft", "energy_above_hull_meV_per_atom": 42, "magnetic_order": "none"}, "notes_on_the_results": {"notes": ["The second strongest line, at 1424 cm⁻¹, is 81% as strong as the strongest, so a small error could make them change places.", "The Born charges, as means over directions and each element's atoms, are 2.31 for Ca, 1.28 for B and −0.81 for C. A line's dipole needn't follow from the mean Born charges, since their principal values run from 1.65 to 3.44 for Ca, from −0.09 to 2.45 for B and from −3.41 to 3.33 for C.", "The remaining notes are on the crystal's structure and ground state.", "At its size, the gap in r²SCAN is typically 20 to 40% too narrow, by our tests, and can be under half the real one."]}, "run_times": {"this_property": ["r²SCAN DFPT Γ-point phonons, permittivity and Born charges with their ground state (9 atoms, 360 k-points, 1,080-point k-mesh for the density and further k-points of its own for the field's response): 4.4 min on 4 vCPUs (Intel Xeon Platinum 8488C)."]}}